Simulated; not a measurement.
{"formula": "Mg2CuGe2", "space_group": "C2/m", "property": "orbital make-up of the electronic states", "method": {"name": "r²SCAN, with Löwdin's projections of the states", "program": "our DFT code", "known_error": "In our tests on 61 crystals, our DFT code and VASP agreed within 0.05 eV on a centre and 1 point on a share nine times in ten, but another choice of orbitals often changes a share by 10 to 60% of itself, and typically moves a centre by 0.1 eV, or by 0.3 for an early metal's d and 0.7 for a metal's p."}, "notes": ["Our DFT code projects the states on free atoms' orbitals, made orthogonal by Löwdin's method, and our own script averages over energy, so counts and shares are approximate.", "A shell's centre is the mean energy of the middle 80% of its filled states, over all its element's atoms, and its marks are the means around their 10% and 90% points. Its count includes its share of the bonds, so a formally empty shell has one too.", "Energies are from the Fermi level, and states are counted down to −12 eV, or −17 for Ge 4s and Ge 4p. A shell may have gaps between its marks, so its centre is a mean and needn't be a level. Weight in a distant band can pull a mark far out, and the centre too.", "Densities of states are of both spins, and are converged to about 5%, except beside narrow peaks and in dips. Those at the Fermi level are averaged over about 0.1 eV, so beside a steep edge they take in its tail.", "The rest of the states lies in shells that aren't named, such as most elements' outer s, or in no orbital, as between the atoms. Most metals' empty p shells aren't projected on, so their neighbours' counts and shares take in part of that weight."], "values": {"filled_shells": {"Cu 3d": {"electrons_per_atom": 9.7, "centre_eV": -3.8, "lower_mark_eV": -4.7, "upper_mark_eV": -2.7}, "Ge 4s": {"electrons_per_atom": 1.6, "centre_eV": -8.93, "lower_mark_eV": -11.3, "upper_mark_eV": -3.3}, "Ge 4p": {"electrons_per_atom": 3.8, "centre_eV": -3.35, "lower_mark_eV": -6.8, "upper_mark_eV": -0.8}}, "states_at_the_fermi_level_per_eV_per_atom": 0.24, "mean_states_per_eV_per_atom_in_ranges_from_the_fermi_level": {"−1.5 to 0 eV": 0.31, "−0.3 to 0 eV": 0.27, "0 to 0.3 eV": 0.21, "0 to 1.5 eV": 0.26}, "shares_at_the_fermi_level_percent": {"Ge 4p": 68, "Cu 3d": 9, "Ge 4s": 5, "the rest": 18}, "states_at_the_fermi_level_per_eV_per_atom_of_its_element": {"Cu 3d": 0.11, "Ge 4s": 0.032, "Ge 4p": 0.41}}, "structure": {"cell": {"a": 9.857, "b": 4.116, "c": 9.769, "beta": 117.69}, "sites": [["Mg", "4i", 0.0066, 0, 0.3276], ["Mg", "4i", 0.1867, 0, 0.1076], ["Cu", "4i", 0.278, 0, 0.651], ["Ge", "4i", 0.3582, 0, 0.4335], ["Ge", "4i", 0.4747, 0, 0.1167]], "relaxed_in": "r²SCAN", "starting_structure": "a calculated one from the Alexandria database"}, "ground_state": {"method": "r²SCAN", "program": "our DFT code", "energy_above_hull_meV_per_atom": 72, "magnetic_order": "none"}, "notes_on_the_results": {"notes": ["Within 1.5 eV of the Fermi level the density of states, per eV and atom and averaged over about 0.1 eV, is highest (0.38) at the upper end of that range. Within 1.5 eV of the Fermi level it is lowest (0.19) at +0.25 eV.", "The remaining notes are on the crystal's structure and ground state.", "The crystal's relaxation began in space group P-1 with 10 atoms in the primitive cell, and ended within 0.03 Å of the higher symmetry of space group C2/m."]}, "run_times": {"this_property": ["Our DFT code, r²SCAN single point with density of states (10 atoms, 280 k-points, 1,872-point k-mesh for the density of states): 50 s on 16 vCPUs (AMD EPYC)."]}}